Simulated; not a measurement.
{"formula": "LaI3", "space_group": "Cmcm", "property": "refractive index and optical absorption", "method": {"name": "r²SCAN+rVV10 by independent particles, moved to HSE06's gap, without excitons, local fields, phonons or spin–orbit coupling", "program": "dft", "known_error": "In our tests on 54 crystals with direct gaps over 1.2 eV, it missed the refractive index measured below the gap by 3% on average, while Abbe numbers were about a quarter too high, and absorption near the edge was often only half the measured."}, "notes": ["Local fields would lower the index and the absorption most for light polarised perpendicular to its layers. In our tests on four layered semiconductors, that index less the one within the layers was 0.2 to 0.6 too high, so a large birefringence may be half the real one, and a small one many times too small or of the wrong sign. If p, d or f levels of I form a band edge, spin–orbit coupling mixes them, which can brighten a weak or forbidden transition, though not one that parity forbids, and can shrink the spread between polarisations. r²SCAN+rVV10 misplaces the f levels of La, so the transitions from or to them are unreliable.", "The onsets share the error of HSE06's gap. In our tests on 150 semiconductors to which it gave 1 to 4 eV, HSE06 missed the measured gap by 0.3 eV on average, and was up to about 1 eV too narrow in ionic ones.", "Coordinates of k are in the reciprocal axes of the conventional cell.", "The remaining notes are on the crystal's structure and ground state.", "The gap of a halide in r²SCAN+rVV10 is typically 25 to 35% too narrow, by our tests.", "With spin–orbit coupling a gap in r²SCAN+rVV10 is usually too narrow, so it needn't be nearer the real one than the gap without."], "caution": "Some of these results are doubtful; see the notes after them.", "structure": {"cell": {"a": 4.43, "b": 14.004, "c": 10.072}, "sites": [["La", "4c", 0, 0.243, 0.25], ["I", "4c", 0, 0.5789, 0.25], ["I", "8f", 0, 0.144, 0.5645]], "relaxed_in": "r²SCAN+rVV10", "starting_structure": "a calculated one from the Materials Project"}, "values": {"refractive_index_at_long_wavelengths": 2.28, "electronic_permittivity": 5.19, "refractive_index_at_589_nm": 2.41, "refractive_index_at_589_nm_by_polarisation": {"along a": 2.45, "along b": 2.32, "along c": 2.44}, "birefringence_at_long_wavelengths": 0.106, "birefringence_at_589_nm": 0.131, "abbe_number": 13, "onset_of_direct_absorption_at_1_per_μm_eV": 3.26, "onset_above_band_gap_eV": 0.61, "onset_of_direct_absorption_at_10_per_μm_eV": 3.66, "direct_absorption_at_589_nm_per_μm": 0, "efficiency_of_an_ideal_solar_cell_0.5_μm_thick_by_direct_absorption_percent": 2.5}, "ground_state": {"method": "r²SCAN+rVV10", "program": "dft", "energy_above_hull_meV_per_atom": 0, "magnetic_order": "none"}, "notes_on_the_results": {"notes": ["Every transition is moved up by 0.49 eV, which makes the least direct gap 2.89 eV, as in HSE06. The band gap in HSE06 is 2.65 eV, and without phonons nothing is absorbed between the two.", "The transition across r²SCAN+rVV10's least direct gap, at a point near k = (0, 0.67, 0), is weak: its Kane energy 2|p|²/m is 0.02 eV, as a mean over polarisations (0.00 along a, 0.00 along b and 0.07 along c). The first transition at that point whose mean Kane energy is 1 eV or more lies 0.98 eV higher.", "Direct absorption that is under 1 per μm, but can still matter in a thick piece, begins at the least direct gap of 2.89 eV.", "Some polarisation reaches 1 per μm at 3.10 eV, and at 3.31 eV all of them do, a spread of 0.21 eV. By axis, it is first reached at 3.26 eV along a, 3.31 eV along b and 3.10 eV along c.", "Up to 10 eV, the mean ε₂, smoothed, has a peak of 8.3 at 6.0 eV.", "Sunlight (AM1.5G) offers 4.5 mA/cm² above the band gap of 2.65 eV, of which a film 500 nm thick on a mirror, with no reflection at its front, absorbs 1.2 by direct transitions. With only the radiative loss of a perfect absorber with that gap, a film's efficiency would be 2.5%.", "Spin–orbit coupling, which is left out, narrows the least direct gap by 0.19 eV, and may move the onsets by as much. The Abbe number would be lower, with the edge so near to blue light."]}, "run_times": {"this_property": ["HSE06 single point with band energies (8 atoms, 45 k-points, bands at 5 k-points): 30 s on 16 vCPUs (AMD EPYC).", "r²SCAN+rVV10 single point with independent-particle optics, 2 runs (8 atoms, 81 k-points): 27 s (1 k-point for the optics, 42 empty bands) and 6.6 min (77 empty bands) on 4 vCPUs (AMD EPYC).", "Together these used 36 vCPU-minutes."]}}